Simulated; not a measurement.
{"formula": "CaRh5Sb2", "space_group": "Immm", "property": "relaxed structure and formation energy", "method": {"name": "r²SCAN", "program": "dft", "known_error": "On compounds other than oxides and halides in our tests, it missed measured formation enthalpies by 0.06 eV per atom and volumes by 1.6% on average. Its competing phases and elements may have used any of our builds. Put on one zero, their energies agreed within 0.13 meV per atom in nine of ten, but about one magnetic run in fifty ended in another state."}, "notes": ["The values with spin–orbit coupling rest on a further run, with no atom moved. All the others leave it out.", "The hull is built from a list of measured and predicted phases of these elements, in the same method. Most of those were relaxed by a learned potential and then loosely by DFT, which in a few left the potential's cell as it was.", "In our tests the cohesive energies of 22 transition metals missed by 0.4 eV per atom on average, and a compound carries its elements' errors in proportion.", "The states at the Fermi level are averaged over about 0.1 eV.", "A label such as Rh1 counts that element's sites, in the structure's order.", "The formation energy is relative to fcc Ca, fcc Rh and rhombohedral Sb.", "Our list of phases has no other structure of this formula, so none was compared."], "structure": {"cell": {"a": 3.913, "b": 7.231, "c": 10.327}, "sites": [["Ca", "2a", 0, 0, 0], ["Rh", "2d", 0.5, 0, 0.5], ["Rh", "8l", 0, 0.1921, 0.3641], ["Sb", "4j", 0.5, 0, 0.2525]], "relaxed_in": "r²SCAN", "before_relaxation": {"source": "a guess, made by putting other elements into a known structure and scaling its cell", "space_group": "Immm", "cell": {"a": 4.113, "b": 7.15, "c": 10.145}, "sites": [["Ca", "2a", 0, 0, 0], ["Rh", "2d", 0.5, 0, 0.5], ["Rh", "8l", 0, 0.2017, 0.3482], ["Sb", "4j", 0.5, 0, 0.2621]]}}, "values": {"formation_energy_eV_per_atom": -0.406, "energy_above_hull_meV_per_atom": 123, "cohesive_energy_eV_per_atom": 4.7, "band_gap_eV": 0.0, "states_at_fermi_level_per_eV_per_atom": 0.78, "unenhanced_sommerfeld_coefficient_mJ_per_K2_per_mol_of_atoms": 1.83, "density_g_per_cm3": 9.07, "volume_Å3_per_atom": 18.26, "magnetic_order": "none", "formation_energy_with_spin_orbit_eV_per_atom": -0.401, "band_gap_with_spin_orbit_eV": 0.0, "states_at_fermi_level_with_spin_orbit_per_eV_per_atom": 0.78, "dimensions_of_bonding": 3, "is_polar": false, "nearest_neighbours_Å": {"Rh–Sb": 2.53, "Ca–Sb": 3.26}, "neighbours": {"Ca": "4 Sb at 3.26 Å, 10 Rh (8 at 3.28 and 2 at 3.62 Å) and 2 Ca at 3.91 Å", "Rh1": "2 Sb at 2.56 Å, 8 Rh at 2.78 Å and 2 Ca at 3.62 Å", "Rh2": "3 Sb (1 at 2.53 and 2 at 2.66 Å), 6 Rh (3 at 2.78, 1 at 2.81 and 2 at 3.18 Å) and 2 Ca at 3.28 Å", "Sb": "7 Rh (2 at 2.53, 1 at 2.56 and 4 at 2.66 Å) and 2 Ca at 3.26 Å"}, "shortest_distances_of_other_pairs_Å": {"Sb–Sb": 3.91}, "lowest_mixture_of_other_formulas": [{"formula": "Ca5Rh19Sb12", "space_group": "P-62m", "share_of_atoms": 0.5, "formation_energy_eV_per_atom": -0.666, "structure_is_by_analogy": true}, {"formula": "Rh", "share_of_atoms": 0.264}, {"formula": "Ca4Rh7Sb6", "space_group": "Im-3m", "share_of_atoms": 0.236, "formation_energy_eV_per_atom": -0.829, "structure_is_from": "Alexandria"}], "energy_above_that_mixture_meV_per_atom": 123}, "notes_on_the_results": {"notes": ["DFT reaches this structure both by itself and after a learned potential has taken the relaxation's first steps. No distortion of lower symmetry was looked for, except any that an order of spins or orbitals brings, so the crystal may be unstable against one.", "No lower state came from starting with parallel or opposed spins."]}, "run_times": {"relaxation_and_ground_state": ["The learned potential PET-MAD, first guess at the structure, which DFT may not use (8 atoms): 10 s on 4 vCPUs (AMD EPYC).", "r²SCAN single point, 10 runs (8 atoms): from 9 s (288 k-points, light settings) to 20 s (288 k-points, spin-polarised, light settings) on 4 vCPUs (AMD EPYC), summing to 2.6 min.", "r²SCAN single point, 2 runs (spin-polarised, light settings): 8 s (8 atoms, 288 k-points) and 11 s (16 atoms, 144 k-points) on 16 vCPUs (AMD EPYC).", "r²SCAN relaxation (8 atoms, 288 k-points, 5 steps): 8 s on 16 vCPUs (AMD EPYC).", "r²SCAN relaxation (8 atoms, 128 k-points, 5 steps): 11 s on 4 vCPUs (AMD EPYC).", "r²SCAN single point with band energies (8 atoms, 288 k-points, bands at 268 k-points): 10 s on 16 vCPUs (AMD EPYC).", "r²SCAN single point with density of states (8 atoms, 135 k-points, 1,080-point k-mesh for the density of states): 20 s on 4 vCPUs (AMD EPYC).", "r²SCAN+SOC single point with density of states (8 atoms, 135 k-points, 1,080-point k-mesh for the density of states): 23 s on 16 vCPUs (AMD EPYC).", "Together these used 29 vCPU-minutes."]}}